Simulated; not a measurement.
{"formula": "Na4H2O", "space_group": "Pbam", "property": "band gap", "method": {"name": "HSE06, without phonons or spin–orbit coupling, but for the values that name the coupling", "program": "dft", "known_error": "In our tests on 150 semiconductors to which it gave 1 to 4 eV, HSE06 missed the measured gap by 0.3 eV on average, and was up to about 1 eV too narrow in ionic ones."}, "notes": ["HSE06's band edges were sought on its k-mesh, at points where the ground state's bands lie at or near their edges, and where its own levels pointed to a narrower gap. So a place that symmetry doesn't fix is usually taken from those bands, and is only rough.", "Coordinates of k are in the reciprocal axes of the conventional cell."], "structure": {"cell": {"a": 5.863, "b": 10.343, "c": 3.52}, "sites": [["Na", "4g", 0.1666, 0.1945, 0], ["Na", "4h", 0.229, 0.9566, 0.5], ["O", "2a", 0, 0, 0], ["H", "4h", 0.046, 0.68, 0.5]], "relaxed_in": "r²SCAN", "starting_structure": "a calculated one from the Alexandria database"}, "values": {"band_gap_eV": 3.51, "gap_type": "indirect", "valence_top_at": "zone-boundary point k = (0.5, 0.5, 0)", "conduction_bottom_at": "zone-boundary point k = (0, 0, 0.5)", "least_direct_gap_eV": 3.67, "least_direct_gap_at": "near k = (0.27, 0, 0)", "band_gap_with_spin_orbit_eV": 3.51}, "ground_state": {"method": "r²SCAN", "program": "dft", "energy_above_hull_meV_per_atom": 45, "band_gap_eV": 2.67, "magnetic_order": "none"}, "notes_on_the_results": {"notes": ["Spin–orbit coupling doesn't change the gap in r²SCAN on this structure, and so is taken not to change HSE06's."]}, "run_times": {"this_property": ["HSE06 single point with band energies (14 atoms, 48 k-points, bands at 1 k-point): 8 s on 16 vCPUs (AMD EPYC).", "r²SCAN+SOC single point with band energies (14 atoms, 48 k-points, with a search for the band edges over many further k-points): 6 s on 16 vCPUs (AMD EPYC).", "Together these used 3.7 vCPU-minutes.", "Of these, the runs added for a study of the band edges with spin–orbit coupling (methods run: r²SCAN+SOC) used 96 vCPU-seconds.", "A calculation may also rest on runs that weren't added for it."]}}